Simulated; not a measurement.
{"formula": "MoNi4Pt5", "space_group": "P4/mmm", "property": "magnetocrystalline anisotropy and orbital moments", "method": {"name": "r²SCAN with spin–orbit coupling, in the projected form, by second variation, summed by tetrahedra", "program": "dft", "known_error": "On 20 ferromagnetic metals in our tests, given their measured structures and orders, it had the measured easy direction for 16 and the anisotropy constant within a factor of two for 10, but another order can reverse its sign. r²SCAN has no unique form for spins that can tilt. On 60 random magnets with small cells, in the DFT code but with smearing, older PAW data and coarser k-meshes, the spin–orbit part in its multicollinear form, which we trust less, differed from the projected form's by a median of 21%, and had the other sign for 6. In the projected form, second variation came within 10% of self-consistent runs for 56 of the 58 of those that had both."}, "notes": ["These values belong to the calculated collinear order, which may well not be the real one, and another order would have others.", "With so heavy an element, second variation can be a third off a self-consistent result.", "The anisotropy is for 0 K, and includes the dipolar energy. We haven't tested the orbital moments against measurements.", "The remaining notes are on the crystal's structure and ground state.", "r²SCAN can give a metal moments that are too large, or that the real one lacks, and can choose the wrong order."], "caution": "The crystal's structure or ground state is in some doubt; see the notes after the results.", "structure": {"cell": {"a": 2.72, "c": 18.28}, "sites": [["Mo", "1a", 0, 0, 0], ["Ni", "2g", 0, 0, 0.2096], ["Ni", "2g", 0, 0, 0.4025], ["Pt", "1d", 0.5, 0.5, 0.5], ["Pt", "2h", 0.5, 0.5, 0.1079], ["Pt", "2h", 0.5, 0.5, 0.3059]], "relaxed_in": "r²SCAN", "starting_structure": "a calculated one from the Alexandria database"}, "values": {"anisotropy_constant_MJ_per_m3": 1.19, "anisotropy_energy_meV_per_magnetic_atom": 0.25, "easy_axis": "c", "direction_is_clear_of_the_k_point_error": true, "orbital_moments_μB": {"spins along c": {"Ni1": 0.077, "Ni2": 0.042, "Pt1": 0.087, "Pt2": 0.027, "Pt3": 0.095}, "spins along a": {"Ni1": 0.031, "Ni2": 0.014, "Pt1": 0.104, "Pt2": 0.027, "Pt3": 0.119}}}, "ground_state": {"method": "r²SCAN", "program": "dft", "energy_above_hull_meV_per_atom": 32, "magnetic_order": "antiferromagnetic", "kind_of_order_is_decided_in_this_method": false}, "notes_on_the_results": {"notes": ["In the calculated order, spins are parallel out to 7.59 Å, and opposed in all of the Ni1–Ni1 pairs at 7.66 Å and in none at 7.69 Å. An element's sites are numbered as they come in the structure. The real crystal's pattern can be another.", "Spin–orbit coupling is added to the collinear state by second variation. In r²SCAN the spin moments within atomic spheres are Ni1 ±0.91, Ni2 ±0.98, Pt1 ±0.37, Pt2 ±0.14, Pt3 ±0.39 μB. The magnetic atoms are taken to be those of Ni1 and Ni2.", "The easy axis is c. Spins at right angles to it, along a, cost 0.252 meV per magnetic atom more, so K = 1.19 MJ/m³, to within about 0.08 from the k-points and how they are summed. Within the plane, a is easier than [110] by 0.032 meV per magnetic atom.", "In meV per magnetic atom, the energy along a less that along c is made of +0.285 from spin–orbit coupling in second variation with smearing, −0.013 from removing the smearing and −0.020 from the dipolar fields between the atoms (without a sample's shape). Half the change in each element's spin–orbit energy is Mo +0.014, Ni +0.401, Pt −0.221. That splits what two elements cause together equally between them, and would add up to the first part if second order were exact.", "Orbital moments are means over a site's atoms, projected on orthogonalised (Löwdin) atomic orbitals, in second variation, and positive where parallel to the atom's spin.", "The dipolar part is summed over the spin density of the run without spin–orbit coupling. It leaves out each atom's field on itself, taking an atom to be all the points that lie nearest to it.", "In its projected form, r²SCAN sees the spin density only along the direction that is being tested, so a tilt of the spins away from that direction has no exchange field.", "The finest k-mesh has 5,292 points. The directions' energies are summed on it by tetrahedra, which have no smearing but converge more slowly with the k-mesh. The density, the spin and orbital moments and the elements' shares have a Gaussian smearing of 0.1 eV. The PAW data and the cutoff, of 627 eV, are the defaults of the DFT code.", "The remaining notes are on the crystal's structure and ground state.", "The magnetic order is undecided, since the lowest states are too close to rank with confidence."]}, "run_times": {"this_property": ["r²SCAN single point (20 atoms, 196 k-points, spin-polarised): 65 s on 8 vCPUs (Intel Xeon).", "NumPy and SciPy, dipolar sum over the spin density: 13 s on 8 vCPUs (Intel Xeon).", "r²SCAN single point with force-theorem magnetic anisotropy, continued from the converged state, 3 runs (20 atoms, 196 k-points, spin-polarised): from 3.9 min to 22 min (5,292-point k-mesh for the non-self-consistent bands) on 8 vCPUs (Intel Xeon), summing to 37 min.", "Together these used 5.1 vCPU-hours."]}}